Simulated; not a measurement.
{"material": "amorphous SiO₂/largely crystalline HfO₂ with an oxide layer of 75% Nd and 25% Mo", "family": "dipole layers between amorphous silica and largely crystalline hafnia", "design": {"dopant": "Nd", "codopant": "Mo", "share": 25}, "added_cations_1e14_per_cm2": {"Mo": 1.81, "Nd": 5.44}, "method": "Learned potentials made this structure. NEP89 quenched the two films, and PET-MAD relaxed them, and then, with every mass set to 25 u, melted the middle of the stack at 5000 K, held it at 3200 K for 4.5 ps, cooled it to 1400 K in 9 ps and then to 100 K, and relaxed it. r²SCAN in our DFT code at 500 eV (PAW, Γ point, dipole correction) then relaxed it for up to 12 steps, towards 0.12 eV/Å. Atoms tagged 0 stayed where the potentials put them, and those tagged 2 moved as one body. The undoped stacks' and crystalline oxides' values were calculated beforehand in our DFT code, with the same PAW files. A threshold shift is the vacuum step of a blank, which is the same stack with a layer of HfO₂, less this stack's. The learned potential is poor for open 4f shells, so it melted La in place of Nd, and only the DFT relaxation tells the two apart. There Nd is trivalent, with its 4f electrons held in the core, so their levels are left out of the gap.", "check_against_measurements": "This method missed its check: for six elements, differences between mean shifts were 0.32 V off, where 0.25 was allowed and predicting no change gives 0.44. That supports a large change's direction, and not its size. The other quantities are unchecked. No measured shift was compared for Mo. No measured shift was compared for Nd.", "limits": "There is no silicon channel, gate metal or fixed charge, and the layer was put at the interface by hand. The potentials have no explicit long-range electrostatics. PET-MAD's energies favour large dipoles more than r²SCAN's do, so it probably exaggerates differences between layers. The slab's free faces can set its gap. The melt's height is fixed by an assumed volume for each oxide, which the added thickness mostly repeats.", "note": "This is one small glass. Its step scatters from glass to glass by 0.6 to 1.2 V, depending on the layer, so only the mean of many is a prediction. A state's shares are as our DFT code divides it among the atoms, and another division would give other shares.", "caution": "Some of these results are doubtful; see the notes after them.", "zero_of_the_shifts": "The blank only adds HfO₂ to HfO₂, which should shift nothing, yet its vacuum step lies 0.26 ± 0.05 V from that of the stack with no layer, for an unknown cause. So the zero of these shifts is unsure by about that much, and those from the blank were mostly more negative than the measured ones.", "threshold_shift_of_all_cells_V": {"mean": -0.444, "standard_error": 0.076, "cells": 126, "mean_from_the_stack_with_no_layer": -0.181}, "r2SCAN": {"vacuum_step_hafnia_less_silica_eV": -0.639, "slab_gap_eV": 2.142, "highest_filled_state_shares": {"O": 0.96, "Si": 0.0, "Hf": 0.04, "Mo": 0.0, "Nd": 0.0}, "lowest_empty_state_shares": {"O": 0.38, "Si": 0.01, "Hf": 0.04, "Mo": 0.56, "Nd": 0.01}, "threshold_shift_V": -0.463, "largest_force_left_eV_per_angstrom": 0.102, "dopants": {"Mo": {"effective_coordination_number": 4.68, "oxygen_bond_angstrom": 1.829, "share_of_its_oxygens_on_Si": 0.1, "share_of_its_oxygens_on_Hf": 0.7}, "Nd": {"effective_coordination_number": 5.54, "oxygen_bond_angstrom": 2.411, "share_of_its_oxygens_on_Si": 0.32, "share_of_its_oxygens_on_Hf": 0.68}}, "Si_O_Si_bridges": 44, "oxygens_on_one_Si": 8, "O_O_bonds": 0}, "structure_from_the_learned_potentials": {"cell_angstrom": [10.5, 10.5, 29.0], "elements": "O Si O Si O O Si Si O Si O Si O O O O Si O O O O Si Si O O O Si O O O O O Si O O O O Si O O O O Si O O Si Si Si O O O Si O O Si O O O O O O Si Si O O O O O Si Si Si Si O O O O O Hf O Hf O Hf O O O O Hf O O O Hf O O O Hf Hf O O O O O Hf O O O Hf O O O O O Hf Hf Hf Hf Hf Hf O O Hf O O O O Hf Hf O Hf O O Hf O Hf O O O O Hf Hf Hf O O O O O Mo Nd Mo Nd O O Nd O O O O O O O O O O Nd O Nd O Nd", "tags": "11000111100000111010100001100110101010001001010000001100100111111111110012121112111122121221121111122122122212211212212221221212222211112212121111111111111111111111111", "positions_angstrom": [[2.098, 10.223, 12.997], [6.89, 2.292, 10.943], [5.775, 4.204, 5.267], [0.482, 7.724, 5.91], [7.397, 4.171, 7.277], [2.719, 3.568, 9.65], [5.642, 10.2, 10.744], [3.766, 6.853, 11.306], [6.868, 3.532, 11.99], [7.151, 4.893, 5.83], [1.87, 5.605, 8.145], [2.647, 4.184, 8.156], [4.549, 8.046, 6.168], [10.038, 4.964, 7.141], [6.958, 2.671, 9.374], [6.943, 5.448, 10.418], [6.291, 6.678, 9.612], [0.224, 9.252, 5.366], [7.563, 7.698, 9.481], [6.677, 8.81, 7.281], [5.574, 1.337, 11.145], [1.114, 0.074, 5.818], [10.056, 5.0, 5.51], [2.691, 8.866, 8.071], [0.391, 0.531, 7.186], [1.16, 4.592, 11.576], [2.686, 3.992, 11.212], [0.072, 7.45, 7.485], [1.223, 1.496, 5.037], [10.226, 5.848, 9.665], [0.382, 1.334, 11.839], [8.544, 4.627, 5.006], [2.756, 9.071, 9.702], [0.797, 4.043, 5.03], [2.946, 2.848, 12.283], [3.434, 2.932, 5.321], [6.743, 10.139, 9.552], [5.918, 7.465, 6.799], [4.088, 4.281, 7.42], [10.306, 6.548, 5.028], [1.886, 7.505, 15.18], [8.363, 1.619, 7.371], [0.286, 5.98, 8.166], [9.784, 3.315, 10.357], [2.669, 10.062, 5.871], [7.434, 5.074, 11.942], [9.507, 0.617, 7.994], [7.537, 9.067, 8.626], [5.611, 6.534, 8.091], [2.092, 7.518, 5.858], [8.942, 9.605, 8.098], [4.738, 3.371, 6.224], [8.22, 1.444, 11.377], [9.936, 0.982, 9.469], [7.131, 2.637, 7.761], [1.788, 3.089, 7.283], [9.094, 5.178, 11.961], [5.706, 2.26, 6.994], [6.842, 6.506, 5.862], [7.088, 5.917, 13.267], [4.145, 9.834, 10.185], [9.709, 1.769, 10.813], [2.887, 6.67, 14.201], [5.208, 7.264, 10.677], [3.706, 5.246, 11.314], [2.704, 7.564, 10.328], [6.065, 9.554, 12.151], [1.522, 9.85, 10.41], [0.912, 10.205, 11.923], [10.206, 4.776, 10.865], [1.808, 2.898, 5.646], [3.081, 8.616, 6.506], [0.641, 4.859, 18.185], [2.079, 9.023, 23.99], [9.161, 5.496, 20.346], [5.579, 9.021, 23.986], [5.108, 2.665, 19.886], [0.202, 0.354, 19.765], [7.354, 9.816, 17.719], [3.83, 2.623, 23.552], [9.268, 2.074, 14.091], [0.495, 6.267, 19.682], [4.502, 9.874, 15.553], [7.548, 0.058, 14.838], [3.832, 4.093, 22.162], [7.331, 4.092, 22.17], [7.341, 6.106, 19.678], [2.088, 6.58, 23.935], [2.712, 1.807, 14.874], [0.329, 4.096, 22.174], [7.328, 2.619, 23.557], [0.151, 9.81, 18.111], [2.619, 2.811, 19.417], [9.078, 6.579, 23.942], [3.718, 7.797, 19.418], [1.172, 2.915, 17.988], [2.602, 1.324, 17.525], [5.657, 0.063, 20.26], [1.791, 7.78, 19.739], [2.083, 3.772, 23.982], [7.333, 1.366, 21.971], [3.866, 1.008, 19.452], [3.837, 6.621, 21.976], [0.321, 1.37, 21.976], [3.389, 7.444, 17.315], [5.582, 5.21, 22.458], [0.327, 9.341, 22.177], [7.332, 6.619, 21.98], [5.726, 5.111, 20.435], [3.828, 9.341, 22.17], [9.077, 3.77, 23.99], [3.885, 2.514, 16.331], [1.066, 5.752, 16.262], [3.83, 7.872, 23.563], [9.228, 8.582, 17.212], [0.329, 7.874, 23.57], [9.079, 5.211, 22.466], [2.12, 0.204, 20.328], [5.58, 1.327, 23.922], [7.329, 7.871, 23.566], [3.828, 1.366, 21.971], [8.852, 10.308, 20.324], [7.331, 9.338, 22.172], [5.58, 6.577, 23.936], [6.094, 0.319, 16.228], [0.328, 2.623, 23.56], [2.056, 5.203, 20.407], [5.58, 10.455, 22.453], [0.331, 6.622, 21.985], [9.077, 9.022, 23.994], [2.078, 10.458, 22.459], [5.576, 3.769, 23.983], [7.12, 9.326, 19.656], [2.3, 3.999, 16.506], [5.185, 1.469, 17.691], [5.868, 7.743, 19.738], [2.077, 1.331, 23.927], [9.077, 10.459, 22.46], [3.888, 4.243, 20.025], [2.082, 5.212, 22.46], [10.182, 2.099, 19.053], [9.075, 1.328, 23.933], [9.888, 10.053, 15.669], [5.0, 4.324, 16.629], [10.069, 9.381, 12.308], [9.17, 1.233, 15.611], [1.125, 3.131, 13.957], [4.657, 6.088, 16.857], [8.123, 8.922, 13.337], [3.435, 7.33, 12.828], [4.281, 6.418, 15.073], [7.866, 5.468, 15.508], [8.442, 7.753, 18.964], [6.228, 6.766, 17.031], [8.479, 7.639, 15.552], [10.079, 4.925, 15.37], [3.798, 9.58, 18.606], [0.123, 2.111, 16.306], [4.068, 5.719, 18.66], [7.897, 1.868, 16.736], [5.349, 1.89, 15.1], [7.476, 4.657, 18.314], [4.104, 0.764, 13.331], [2.098, 5.269, 14.195], [7.245, 2.574, 19.145], [0.157, 7.169, 17.448], [2.38, 9.556, 16.576]]}, "structure_after_r2SCAN": {"cell_angstrom": [10.5, 10.5, 29.0], "elements": "O Si O Si O O Si Si O Si O Si O O O O Si O O O O Si Si O O O Si O O O O O Si O O O O Si O O O O Si O O Si Si Si O O O Si O O Si O O O O O O Si Si O O O O O Si Si Si Si O O O O O Hf O Hf O Hf O O O O Hf O O O Hf O O O Hf Hf O O O O O Hf O O O Hf O O O O O Hf Hf Hf Hf Hf Hf O O Hf O O O O Hf Hf O Hf O O Hf O Hf O O O O Hf Hf Hf O O O O O Mo Nd Mo Nd O O Nd O O O O O O O O O O Nd O Nd O Nd", "tags": "11000111100000111010100001100110101010001001010000001100100111111111110012121112111122121221121111122122122212211212212221221212222211112212121111111111111111111111111", "positions_angstrom": [[2.112, 10.321, 13.013], [6.899, 2.256, 10.918], [5.775, 4.204, 5.267], [0.482, 7.724, 5.91], [7.397, 4.171, 7.277], [2.715, 3.61, 9.661], [5.637, 10.188, 10.719], [3.705, 6.982, 11.206], [6.859, 3.483, 11.95], [7.151, 4.893, 5.83], [1.87, 5.605, 8.145], [2.647, 4.184, 8.156], [4.549, 8.046, 6.168], [10.038, 4.964, 7.141], [6.963, 2.666, 9.362], [6.827, 5.446, 10.438], [6.266, 6.696, 9.611], [0.224, 9.252, 5.366], [7.558, 7.691, 9.472], [6.677, 8.81, 7.281], [5.556, 1.335, 11.096], [1.114, 0.074, 5.818], [10.056, 5.0, 5.51], [2.691, 8.866, 8.071], [0.391, 0.531, 7.186], [1.067, 4.651, 11.535], [2.617, 4.132, 11.188], [0.072, 7.45, 7.485], [1.223, 1.496, 5.037], [10.165, 5.866, 9.636], [0.409, 1.414, 11.812], [8.544, 4.627, 5.006], [2.737, 9.124, 9.675], [0.797, 4.043, 5.03], [2.899, 3.037, 12.295], [3.434, 2.932, 5.321], [6.726, 10.152, 9.513], [5.918, 7.465, 6.799], [4.088, 4.281, 7.42], [10.306, 6.548, 5.028], [1.752, 7.965, 14.99], [8.363, 1.619, 7.371], [0.286, 5.98, 8.166], [9.682, 3.345, 10.37], [2.669, 10.062, 5.871], [7.337, 5.047, 11.954], [9.507, 0.617, 7.994], [7.537, 9.067, 8.626], [5.611, 6.534, 8.091], [2.092, 7.518, 5.858], [8.942, 9.605, 8.098], [4.738, 3.371, 6.224], [8.216, 1.377, 11.343], [9.954, 1.026, 9.45], [7.131, 2.637, 7.761], [1.788, 3.089, 7.283], [8.985, 5.26, 11.923], [5.706, 2.26, 6.994], [6.842, 6.506, 5.862], [6.9, 5.783, 13.294], [4.139, 9.846, 10.167], [9.704, 1.791, 10.806], [2.713, 7.114, 13.991], [5.164, 7.348, 10.605], [3.621, 5.386, 11.317], [2.629, 7.586, 10.188], [6.112, 9.558, 12.098], [1.564, 9.957, 10.397], [0.95, 10.297, 11.911], [10.095, 4.82, 10.852], [1.808, 2.898, 5.646], [3.081, 8.616, 6.506], [0.614, 5.28, 17.85], [1.964, 9.638, 23.547], [9.032, 6.068, 19.904], [5.464, 9.636, 23.543], [4.996, 3.257, 19.455], [0.12, 0.674, 19.294], [7.286, 10.36, 17.32], [3.715, 3.239, 23.11], [9.268, 2.598, 13.723], [0.377, 6.806, 19.256], [4.507, 10.345, 15.192], [7.418, 0.656, 14.428], [3.717, 4.708, 21.719], [7.216, 4.707, 21.728], [7.212, 6.623, 19.207], [1.973, 7.195, 23.492], [2.589, 1.958, 14.734], [0.214, 4.711, 21.731], [7.214, 3.234, 23.114], [0.132, 10.221, 17.59], [2.479, 3.365, 19.097], [8.964, 7.194, 23.499], [3.589, 8.404, 19.045], [1.054, 3.328, 17.672], [2.542, 1.82, 17.273], [5.594, 0.666, 19.83], [1.636, 8.361, 19.293], [1.968, 4.387, 23.539], [7.218, 1.982, 21.528], [3.747, 1.572, 19.106], [3.722, 7.236, 21.533], [0.206, 1.985, 21.533], [3.528, 8.169, 16.924], [5.467, 5.825, 22.016], [0.212, 9.957, 21.734], [7.217, 7.235, 21.537], [5.574, 5.723, 19.976], [3.713, 9.956, 21.727], [8.962, 4.386, 23.547], [3.8, 2.98, 16.018], [0.876, 6.132, 15.944], [3.716, 8.487, 23.12], [9.12, 9.024, 16.816], [0.214, 8.49, 23.127], [8.964, 5.826, 22.023], [2.003, 0.748, 19.928], [5.465, 1.942, 23.479], [7.214, 8.487, 23.124], [3.713, 1.981, 21.528], [8.748, 10.806, 19.89], [7.216, 9.954, 21.729], [5.466, 7.192, 23.493], [6.035, 0.848, 15.876], [0.213, 3.238, 23.117], [1.95, 5.794, 19.996], [5.465, 11.07, 22.01], [0.216, 7.237, 21.542], [8.962, 9.638, 23.551], [1.963, 11.074, 22.016], [5.462, 4.384, 23.54], [7.002, 9.848, 19.264], [2.075, 4.297, 16.046], [5.142, 1.998, 17.333], [5.726, 8.306, 19.336], [1.962, 1.946, 23.484], [8.962, 11.074, 22.017], [3.76, 4.815, 19.596], [1.967, 5.827, 22.017], [10.078, 2.437, 18.648], [8.96, 1.943, 23.49], [9.653, 10.442, 15.2], [4.783, 4.842, 16.388], [10.12, 9.451, 12.209], [9.035, 1.695, 15.198], [1.066, 3.468, 13.905], [4.573, 6.656, 16.548], [8.169, 9.299, 13.276], [3.317, 7.675, 12.611], [4.151, 6.866, 14.788], [7.731, 5.723, 15.448], [8.291, 8.296, 18.57], [6.22, 7.19, 16.786], [8.373, 7.987, 15.24], [9.919, 5.215, 15.139], [3.686, 10.178, 18.247], [0.044, 2.386, 15.974], [3.761, 6.32, 18.249], [7.802, 2.437, 16.32], [5.214, 2.4, 14.748], [7.418, 5.08, 17.911], [4.02, 1.09, 13.129], [1.892, 5.733, 13.965], [7.1, 2.973, 18.749], [-0.062, 7.523, 17.16], [2.349, 10.171, 16.096]]}, "notes_on_the_results": {"known_limit": "Where our DFT code holds a lanthanide's 4f shell in the core, it uses pslibrary's PAW files with an added f projector. That projector was set by agreement with VASP, so a repeat in VASP isn't wholly independent. "}, "run_times": ["melt and quench of 2 cells with the learned potential PET-MAD, 64 runs (167 atoms): 3,159 to 6,174 s each on 4 vCPUs (AMD EPYC).", "r²SCAN relaxation in our DFT code, 128 runs (167 atoms): 173 to 892 s each on 16 vCPUs (AMD EPYC, Intel Xeon).", "HSE06 single point in our DFT code, 4 runs (167 atoms): 528 to 905 s each on 16 vCPUs (AMD EPYC)."]}